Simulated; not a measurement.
{"formula": "NaNi(SO4)F", "space_group": "C2/c", "property": "effective masses", "method": {"name": "r²SCAN+U without spin–orbit coupling or phonons, as the bare bands' conductivity masses, averaged over each edge's carriers at 300 K", "program": "The DFT code and BoltzTraP2 26.3.1"}, "notes": ["A carrier's mass is the harmonic mean over directions.", "The distance to the next band is the least at one k-point, among the states within 0.1 eV of the edge.", "The moments are held in their order, which a real crystal may have lost at 300 K. Another order, even of nearly the same energy, can halve or double a heavy mass.", "Values are capped at 50 mₑ. A heavier mass is only rough, and the interpolation's noise can make it far too light.", "These masses can depend strongly on the U, and with the same U two codes differed by a quarter in one of our tests. Real carriers in such a crystal may hop as small polarons, which are left out.", "The remaining notes are on the crystal's structure and ground state.", "In our tests on oxides of divalent Mn or Ni, the gap in r²SCAN with a U was mostly too narrow, by up to 1.8 eV.", "r²SCAN+U can choose the wrong magnetic order, or give one to a crystal that really has none."], "caution": "Some of these results are doubtful; see the notes after them.", "values": {"electron_mass_mₑ": "over 50", "electron_masses_by_direction_mₑ": {"along b": "over 50", "normal to the bc plane": "over 50", "along c": "over 50"}, "electron_density_of_states_mass_mₑ": 36, "effective_density_of_conduction_states_at_300_K_per_cm3": 5.5e+21, "distance_to_the_next_conduction_band_of_its_spin_eV": 0.0, "hole_mass_mₑ": 5.4, "hole_masses_by_direction_mₑ": {"along b": 4.5, "at 8° from the normal to the ab plane": 4.6, "at 8° from a": 8.4}, "hole_density_of_states_mass_mₑ": 11, "effective_density_of_valence_states_at_300_K_per_cm3": 9.7e+20, "distance_to_the_next_valence_band_of_its_spin_eV": 0.0}, "structure": {"cell": {"a": 6.593, "b": 8.536, "c": 7.094, "beta": 114.74}, "sites": [["Na", "4e", 0, 0.3365, 0.25], ["Ni", "4a", 0, 0, 0], ["S", "4e", 0, 0.6824, 0.25], ["O", "8f", 0.1068, 0.2186, 0.6447], ["O", "8f", 0.1682, 0.4206, 0.906], ["F", "4e", 0, 0.0864, 0.25]], "relaxed_in": "r²SCAN+U (U = 2.4 eV on Ni)", "starting_structure": "a calculated one from the Materials Cloud three-dimensional crystals database, as copied in the data set Massive Atomic Diversity"}, "ground_state": {"method": "r²SCAN+U", "program": "dft", "energy_above_hull_meV_per_atom": 0, "magnetic_order": "antiferromagnetic"}, "notes_on_the_results": {"notes": ["Electrons: 84 mₑ along b, 120 normal to the bc plane and 220 along c, with a harmonic mean of 120. Their density-of-states mass, with all bands and valleys, is 36.3 mₑ. Two bands of one spin meet at the edge.", "The magnetic cell is twice as large as the crystal's primitive cell. That folds the bands, so the next band can be the same one, brought from another wavevector."], "on_the_method": {"known_error": "We have no test on magnets or on bands as narrow as its electrons' and holes', whose masses depend strongly on the functional and the U, and whose real carriers often hop as small polarons."}}, "run_times": {"this_property": ["r²SCAN+U single point with band energies, 5 runs (32 atoms, 120 k-points, spin-polarised): from 38 s (bands at 53 k-points) to 1.8 min (bands at 320 k-points) on 16 vCPUs (AMD EPYC), summing to 6.2 min.", "BoltzTraP2, band interpolation and Boltzmann transport (32 atoms, 26 bands, 559 irreducible k-points): 12 s on 4 vCPUs (AMD EPYC).", "Together these used 99 vCPU-minutes."]}}